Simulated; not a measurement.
{"formula": "Au8In2Al3", "space_group": "Cmmm", "property": "Bader charges", "method": {"name": "r²SCAN, with Bader's analysis of the density", "program": "our DFT code", "known_error": "In our tests on over 100 crystals, our DFT code's and VASP's mean charges of an element differed by 0.01 e in the median, and by about 0.3 e at most, in perchlorates, where our DFT code's match a calculation with all the electrons."}, "notes": ["Sites are numbered by element in the order of the structure's list, and are given only where an element's atoms differ by 0.05 e or more.", "A Bader charge is not an oxidation state: in a salt it's usually smaller, and in an alloy it also counts how the atoms share the space.", "Our own script averages the atoms' charges, and gives any maximum of the density on a bond between two like atoms of a non-metal or metalloid to those atoms.", "Electrons between the atoms, as in an electride, count as an atom's unless the density has a maximum there.", "The values leave out spin–orbit coupling."], "values": {"mean_charges_e": {"Au": -0.96, "In": 0.79, "Al": 2.04}, "charges_of_unlike_sites_e": {"Au1": -0.77, "Au2": -1.15, "Au3": -0.97}, "mean_basin_volumes_Å3": {"Au": 24.7, "In": 18.4, "Al": 5.8}}, "structure": {"cell": {"a": 8.36, "b": 14.053, "c": 4.291}, "sites": [["Au", "4i", 0, 0.1165, 0], ["Au", "4i", 0, 0.386, 0], ["Au", "8q", 0.2399, 0.1093, 0.5], ["In", "4j", 0, 0.2515, 0.5], ["Al", "2c", 0.5, 0, 0.5], ["Al", "4g", 0.2392, 0, 0]], "relaxed_in": "r²SCAN", "starting_structure": "a calculated one from the Alexandria database"}, "ground_state": {"method": "r²SCAN", "program": "our DFT code", "energy_above_hull_meV_per_atom": 71, "magnetic_order": "none"}, "run_times": {"this_property": ["Our DFT code, r²SCAN single point with Bader charges (13 atoms, 360 k-points): 66 s on 16 vCPUs (Intel Xeon)."]}}